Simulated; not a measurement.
{"formula": "KZnNpS3", "space_group": "Cmcm", "property": "Mössbauer parameters", "of": {"nucleus": "237Np"}, "method": {"name": "r²SCAN+rVV10", "program": "dft", "known_error": "In our tests its isomer shifts missed 6 measured ones by 6 mm/s on average, of a range of 92."}, "notes": ["The parameters are for atoms at rest. They are calculated with harder PAW data than usual. Velocities are for the γ ray of 59.54 keV. The coupling is eQVzz, for the ground level's tabulated quadrupole moment Q of +3886 mb (Stone, IAEA, INDC(NDS)-0833, 2021).", "The isomer shift is against NpAl₂, from the density at the nucleus by a straight line that is fitted to the measured shifts of 6 sites. So few sites, of which only one is in a metal, make the known error itself unsure. The one of Np(VI) was missed by 16 mm/s when it was left out of the fit. We haven't compared this nucleus's calculated couplings with measured ones.", "Spin–orbit coupling is left out, which can move the gradients at and beside Np. In our tests it moved some heavy elements' by next to nothing, and Bi's in Bi₂Se₃ by over half.", "The gradients are those of the magnetic state, whose order, uneven filling of the orbitals or slight distortion can give a site a gradient or an asymmetry that the structure's symmetry forbids.", "The remaining notes are on the crystal's structure and ground state.", "A partly filled 5f shell has several states in r²SCAN, and a calculation can end in one that is up to 0.1 eV per atom above the lowest, with another gap and another ranking of the magnetic orders.", "The ground state's moments on neptunium are the spins alone, without the orbital moments that spin–orbit coupling brings. The real moments on neptunium, and their order, may be quite different, or they may vanish.", "r²SCAN puts the filled 5f levels of neptunium too high and the empty ones too low, so the real gap may be much wider than r²SCAN's.", "With spin–orbit coupling a gap in r²SCAN+rVV10 is usually too narrow, so it needn't be nearer the real one than the gap without.", "r²SCAN+rVV10 can choose the wrong magnetic order, or give one to a crystal that really has none."], "caution": "The crystal's structure or ground state is in some doubt; see the notes after the results.", "values": {"sites": {"Np": {"isomer_shift_mm_per_s": 23, "quadrupole_coupling_mm_per_s": null}}}, "structure": {"cell": {"a": 4.049, "b": 13.792, "c": 10.805}, "sites": [["K", "4c", 0, 0.2566, 0.25], ["Zn", "4c", 0, 0.5391, 0.25], ["Np", "4a", 0, 0, 0], ["S", "4c", 0, 0.9376, 0.25], ["S", "8f", 0, 0.371, 0.5716]], "relaxed_in": "r²SCAN+rVV10", "starting_structure": "a calculated one from the Alexandria database"}, "ground_state": {"method": "r²SCAN+rVV10", "program": "dft", "energy_above_hull_meV_per_atom": 41, "magnetic_order": "ferromagnetic", "kind_of_order_is_decided_in_this_method": false}, "notes_on_the_results": {"notes": ["At Np the calculation gives a quadrupole coupling eQVzz of +33.66 mm/s, from Vzz = +17.2 at 78° to its shortest bond (to S) and η = 0.54, with Vzz in 10²¹ V/m².", "No quadrupole coupling is given as a value, since the f shell may be partly filled, and this calculation can't be relied on for which of its orbitals are filled.", "No hyperfine field is given, since at Np it usually comes mostly from the 5f electrons' orbital moment, which needs spin–orbit coupling.", "The remaining notes are on the crystal's structure and ground state.", "The magnetic order is undecided, since the lowest states are too close to rank with confidence.", "The gap depends on the order: in r²SCAN+rVV10 and on the same k-points, another state, with opposed spins and no net moment, has a gap that is 0.08 eV wider."]}, "run_times": {"this_property": ["r²SCAN+rVV10 single point with electric field gradients (12 atoms, 144 k-points, spin-polarised, 800 eV cutoff): 1.7 min on 16 vCPUs (Intel Xeon)."]}}